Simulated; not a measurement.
{"formula": "KIn4Br5", "space_group": "I4/m", "property": "band gap", "method": {"name": "HSE06, without phonons or spin–orbit coupling, but for the values that name the coupling", "program": "dft", "known_error": "In our tests on 31 oxides and halides of Zn, Cd, Ga, In, Ge, Sn or Sb, HSE06's gap was nearly always narrower than the measured one, by 0.55 eV on average."}, "notes": ["Coordinates of k are in the reciprocal axes of the conventional cell."], "values": {"band_gap_eV": 2.21, "gap_type": "direct", "valence_top_at": "zone-boundary point k = (0.5, 0, 0.5)", "conduction_bottom_at": "zone-boundary point k = (0.5, 0, 0.5)", "least_direct_gap_eV": 2.21, "band_gap_with_spin_orbit_eV": 2.18}, "structure": {"cell": {"a": 10.375, "c": 6.529}, "sites": [["K", "2a", 0, 0, 0], ["In", "8h", 0.1984, 0.3992, 0], ["Br", "2b", 0, 0, 0.5], ["Br", "8h", 0.1062, 0.7095, 0]], "relaxed_in": "r²SCAN+rVV10", "starting_structure": "a calculated one from the Alexandria database"}, "ground_state": {"method": "r²SCAN+rVV10", "program": "dft", "energy_above_hull_meV_per_atom": 61, "band_gap_eV": 1.8, "magnetic_order": "none"}, "notes_on_the_results": {"notes": ["The gap with spin–orbit coupling is HSE06's, less the 0.03 eV that the coupling takes from the gap in r²SCAN on this structure."]}, "run_times": {"this_property": ["HSE06 single point with band energies (10 atoms, 45 k-points, bands at 2 k-points): 13 s on 16 vCPUs (AMD EPYC).", "r²SCAN single point, 2 runs (10 atoms): 9 s (32 k-points) and 14 s (108 k-points) on 4 vCPUs (Intel Xeon).", "r²SCAN single point with band energies, 2 runs (10 atoms, 32 k-points, bands at 38 k-points): 15 to 20 s each on 4 vCPUs (Intel Xeon).", "r²SCAN+SOC single point with band energies (10 atoms, 32 k-points, with a search for the band edges over many further k-points): 16 s on 16 vCPUs (Intel Xeon).", "Together these used 12 vCPU-minutes.", "Of these, the runs added for a study of the band edges with spin–orbit coupling (methods run: r²SCAN, r²SCAN+SOC) used 8.1 vCPU-minutes.", "A calculation may also rest on runs that weren't added for it."]}}